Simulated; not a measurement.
{"material": "amorphous Ta₅₅Al₃₀Hf₁₅ oxide", "family": "amorphous high-κ oxides", "design": {"base": "Ta", "second": "Hf", "second_percent": 15, "third": "Al", "third_percent": 30, "fourth": null, "fourth_percent": 0, "nitrogen": 0}, "nominal_atomic_percent": {"Al": 9.6, "Hf": 4.8, "O": 68.0, "Ta": 17.6}, "method": "One cell of this glass, which learned potentials quenched from the melt and DFT then relaxed. One cell's values scatter about the glass's. Springs kept the hot anions from pairing. So fast a quench leaves more disorder than a real glass has, and the composition may really crystallise or unmix. VASP then calculated the cells in r²SCAN+rVV10 at one k-point, without spin. A cell counts as relaxed if no force is over 0.15 eV/Å. A learned potential proposes how the ions follow a strain or a field, and directions in which it slides are pinned. That can leave one cell's modulus a fifth too high. The moduli are Voigt's averages, an upper bound. Neighbours are counted within 1.32 times the cation's usual distance to its three nearest anions, and their means are over the cations. The mean bond length averages each kind of bond's median. The formation energy is from the elements' crystals and molecules, whose runs had their own cutoff and k-meshes, with no correction. The electrons' responses are plain r²SCAN's. The spectrum is of independent electrons on a finer mesh, with the empty bands raised by HSE06's shift. Tauc's line is fitted where α is 30,000 to 200,000 per cm, and no gap is given where it ends well below the cells' lowest transitions. The index is at 633 nm, from ε∞ in a finite field, with that spectrum's dispersion.", "check_against_measurements": {"summary": "Against measurements on dense films and bulk glasses of oxides and oxynitrides, this method's mean error, and its root-mean-square error in a change, were: density 1% low and 5% (45 cases); Young's modulus 18% low and 21% (29 cases); index 1% high and 3% (34 cases); dielectric constant κ 3% low and 37% (76 cases); Tauc gap 13% low and 23% (31 cases, and 1 with no value). Over amorphous materials of all sorts, they were 1% high and 2% for 50 bond lengths, and 1% high and 13% for 53 coordination numbers. No formation energy or thermal conductivity was compared.", "properties": {"density": {"bar": "met", "least_change_taken_as_resolved": "12%"}, "Young's modulus": {"bar": "missed, with an error in a change of 21% (23% among films), against a bar of 11% and 64% for predicting no change", "least_change_taken_as_resolved": "26%"}, "refractive index": {"bar": "missed, with an error in a change of 4.1% among films, against a bar of 3.5% and 19% for predicting no change", "least_change_taken_as_resolved": "7%"}, "dielectric constant κ": {"bar": "missed, with an error in a change of 37% (45% among films), against a bar of 15% and 90% for predicting no change", "least_change_taken_as_resolved": "57%"}, "Tauc gap": {"bar": "missed, with an error in a change of 23%, against a bar of 9% and 39% for predicting no change", "least_change_taken_as_resolved": "26%"}, "mean bond length": {"bar": "missed, with an error in a change of 2.7% among films, against a bar of 2% and 22% for predicting no change", "least_change_taken_as_resolved": "4%"}, "mean coordination number": {"bar": "missed, with an error in a change of 13% (15% among films), against a bar of 10% and 69% for predicting no change", "least_change_taken_as_resolved": "17%"}}}, "atoms_in_the_cell": {"Al": 9, "Hf": 5, "O": 66, "Ta": 17}, "density_g_per_cm3": 6.91, "youngs_modulus_gpa": 110.107, "mean_coordination": 5.355, "mean_bond_length_angstrom": 1.947, "formation_energy_ev_per_atom": -3.174, "bulk_modulus_gpa": 79.055, "shear_modulus_gpa": 43.422, "failures": [], "structure_from_the_learned_potential": {"cubic_cell_side_angstrom": 10.848, "positions_angstrom": {"Al": [[7.731, 0.005, 6.187], [6.098, 7.316, 10.103], [4.431, 4.602, 10.022], [2.733, 1.867, 3.863], [3.171, 7.287, 10.746], [0.818, 2.884, 6.201], [6.461, 9.088, 4.515], [7.166, 2.588, 10.206], [4.992, 7.376, 2.399]], "Hf": [[9.516, 8.797, 3.85], [2.952, 9.216, 3.134], [10.122, 2.279, 9.425], [2.534, 0.669, 8.268], [8.498, 3.366, 6.848]], "O": [[0.443, 3.348, 0.147], [9.355, 6.872, 4.51], [1.012, 1.991, 4.614], [2.196, 2.639, 2.282], [6.404, 9.077, 9.608], [1.803, 4.343, 6.938], [3.33, 3.447, 4.577], [5.078, 10.549, 1.063], [2.087, 0.185, 3.204], [3.194, 0.682, 10.364], [1.623, 5.251, 4.294], [6.122, 6.639, 8.406], [1.107, 8.141, 2.966], [3.854, 8.733, 9.887], [7.77, 6.669, 10.59], [2.752, 7.522, 7.354], [10.275, 5.792, 0.176], [10.814, 9.218, 5.347], [6.571, 3.144, 3.625], [3.512, 7.996, 1.569], [1.399, 7.757, 0.11], [8.108, 10.004, 0.743], [10.563, 5.322, 2.722], [9.957, 10.629, 3.08], [6.186, 7.912, 1.072], [4.359, 5.395, 6.21], [4.363, 1.189, 3.854], [3.28, 3.473, 10.742], [8.193, 9.568, 5.123], [10.167, 4.063, 5.592], [7.264, 4.856, 6.246], [6.054, 10.649, 5.549], [6.037, 3.913, 10.662], [7.535, 8.293, 3.175], [2.037, 5.613, 1.619], [7.886, 1.734, 5.764], [0.666, 6.779, 6.129], [6.25, 5.969, 2.565], [6.245, 7.697, 5.639], [9.598, 7.697, 1.852], [7.969, 10.548, 7.825], [4.354, 3.882, 8.368], [4.739, 6.264, 10.68], [8.175, 4.946, 1.735], [0.704, 0.865, 1.047], [5.3, 2.511, 6.162], [1.47, 10.026, 7.616], [1.285, 1.854, 9.313], [4.969, 8.853, 3.486], [2.765, 9.035, 5.096], [7.004, 2.207, 1.274], [9.1, 8.367, 9.161], [9.62, 0.461, 9.785], [0.291, 6.756, 8.649], [10.386, 2.475, 7.406], [9.029, 5.1, 8.302], [4.449, 0.125, 8.223], [3.96, 6.308, 3.475], [8.003, 2.6, 8.591], [4.525, 4.028, 2.088], [2.489, 2.02, 6.779], [6.647, 0.776, 10.114], [6.946, 0.392, 3.249], [9.975, 2.633, 2.558], [8.833, 3.195, 10.792], [2.705, 5.833, 9.52]], "Ta": [[1.446, 8.671, 6.295], [6.806, 0.298, 1.4], [9.42, 6.456, 9.435], [5.986, 1.541, 4.617], [6.354, 4.0, 1.966], [9.921, 4.057, 1.349], [6.021, 6.194, 6.626], [0.304, 1.109, 2.832], [4.845, 10.281, 9.926], [8.254, 10.004, 9.544], [3.02, 4.819, 3.087], [3.834, 3.566, 6.613], [1.826, 6.044, 7.903], [0.629, 6.959, 1.543], [2.11, 2.154, 0.309], [7.742, 7.004, 1.751], [10.709, 5.648, 4.758]]}}, "structure_relaxed_by_dft": {"cubic_cell_side_angstrom": 10.817, "positions_angstrom": {"Al": [[7.7, 0.01, 6.17], [6.079, 7.319, 10.106], [4.413, 4.615, 9.976], [2.726, 1.857, 3.841], [3.186, 7.266, 10.693], [0.758, 2.865, 6.176], [6.429, 9.034, 4.534], [7.149, 2.572, 10.186], [4.965, 7.344, 2.373]], "Hf": [[9.486, 8.786, 3.844], [2.977, 9.237, 3.113], [10.093, 2.301, 9.389], [2.504, 0.634, 8.287], [8.404, 3.39, 6.83]], "O": [[0.454, 3.367, 0.14], [9.358, 6.883, 4.57], [1.005, 1.988, 4.607], [2.192, 2.664, 2.281], [6.448, 9.051, 9.567], [1.755, 4.257, 6.889], [3.365, 3.419, 4.577], [5.076, 10.516, 1.06], [2.054, 0.207, 3.159], [3.179, 0.661, 10.358], [1.609, 5.122, 4.282], [6.003, 6.602, 8.434], [1.134, 8.148, 2.962], [3.932, 8.681, 9.858], [7.788, 6.706, 10.537], [2.749, 7.672, 7.401], [10.26, 5.795, 0.185], [10.777, 9.224, 5.323], [6.564, 3.127, 3.6], [3.484, 7.982, 1.557], [1.408, 7.716, 0.044], [8.124, 9.926, 0.727], [10.531, 5.359, 2.72], [9.859, 10.633, 3.062], [6.175, 7.927, 1.077], [4.05, 5.445, 6.406], [4.338, 1.139, 3.808], [3.278, 3.478, 10.714], [8.156, 9.514, 5.137], [10.066, 4.063, 5.572], [7.032, 4.809, 6.283], [6.026, 10.609, 5.534], [6.025, 3.908, 10.644], [7.508, 8.236, 3.195], [2.029, 5.597, 1.606], [7.846, 1.735, 5.74], [0.804, 6.778, 6.056], [6.216, 5.952, 2.514], [6.132, 7.653, 5.654], [9.596, 7.706, 1.866], [7.978, 10.507, 7.798], [4.369, 3.77, 8.361], [4.749, 6.234, 10.748], [8.163, 4.96, 1.733], [0.669, 0.9, 1.033], [5.274, 2.46, 6.141], [1.377, 10.028, 7.624], [1.289, 1.882, 9.281], [4.968, 8.816, 3.472], [2.788, 9.145, 5.087], [6.991, 2.181, 1.259], [9.227, 8.343, 9.084], [9.62, 0.475, 9.768], [0.388, 6.468, 8.572], [10.305, 2.466, 7.375], [8.926, 5.1, 8.251], [4.436, 0.147, 8.2], [3.942, 6.291, 3.481], [7.969, 2.598, 8.575], [4.512, 3.977, 2.091], [2.467, 1.95, 6.763], [6.662, 0.747, 10.081], [6.943, 0.36, 3.246], [9.956, 2.679, 2.578], [8.812, 3.195, 10.771], [2.854, 5.812, 9.407]], "Ta": [[1.463, 8.707, 6.263], [6.821, 0.266, 1.398], [9.464, 6.435, 9.365], [5.965, 1.531, 4.582], [6.339, 4.001, 1.934], [9.907, 4.077, 1.332], [5.822, 6.176, 6.663], [0.27, 1.121, 2.83], [4.888, 10.264, 9.885], [8.302, 9.951, 9.508], [3.018, 4.785, 3.069], [3.772, 3.466, 6.621], [2.001, 6.017, 7.752], [0.653, 6.972, 1.532], [2.11, 2.155, 0.312], [7.74, 7.001, 1.725], [10.686, 5.625, 4.741]]}}, "run_times": ["melt and quench on the learned potential PET-MAD-S 1.6 (with VASP's single points, to correct its pressure), 6 runs (97 to 103 atoms): 3,412 to 7,111 s each on 4 vCPUs (AMD EPYC, Intel Xeon).", "r²SCAN+rVV10 relaxation in VASP, 6 runs (97 to 103 atoms): 498 to 3,508 s each on 16 vCPUs (AMD EPYC).", "r²SCAN response to a field in VASP, 4 runs (103 atoms): 1,654 to 2,386 s each on 16 vCPUs (AMD EPYC).", "r²SCAN+rVV10 force constants in VASP, 4 runs (103 atoms): 452 to 761 s each on 16 vCPUs (AMD EPYC, Intel Xeon).", "r²SCAN+rVV10 elastic constants in VASP, 6 runs (97 to 103 atoms): 921 to 2,188 s each on 16 vCPUs (AMD EPYC, Intel Xeon).", "HSE06 levels in VASP, 4 runs (103 atoms): 149 to 255 s each on 16 vCPUs (AMD EPYC, Intel Xeon).", "r²SCAN optical spectrum in VASP, 4 runs (103 atoms): 643 to 1,069 s each on 16 vCPUs (AMD EPYC)."]}